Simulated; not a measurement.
{"formula": "NaPb2VF8", "space_group": "P-1", "property": "magnetic ground state among collinear orders", "method": {"name": "r²SCAN+U (U = 1 eV on V)", "program": "dft", "known_error": "On oxides and halides with a U in our tests, it told rightly whether a magnet has a net moment or is an antiferromagnet in 158 of 184, missed measured ordered moments by 0.3 μB on average, and gave an order to 10 of 11 that really have none. Its competing phases and elements may have used any of our builds. Put on one zero, their energies agreed within 0.13 meV per atom in nine of ten, but about one magnetic run in fifty ended in another state."}, "notes": ["The moments are spins alone, and a site's is that within a sphere whose radius is about 0.4 of its atom's shortest bond.", "The values with spin–orbit coupling rest on a further run, with no atom moved and the spins started along c. All the others leave it out.", "In our tests on five chlorides and bromides, the gap in r²SCAN with a U was up to 1.5 eV too narrow. We have tested no fluoride, whose gap may be several eV too narrow."], "caution": "Some of these results are doubtful; see the notes after them.", "values": {"magnetic_order": "antiferromagnetic", "kind_of_order_is_decided_in_this_method": true, "net_moment_μB_per_formula_unit": 0.0, "site_moments_μB": {"V": [1.53, -1.53]}, "with_spin_orbit": {"sizes_of_spin_moments_μB": {"V": 1.53}}, "without_it_on_the_same_k_points": {"sizes_of_spin_moments_μB": {"V": 1.53}}, "list_of_orders": [{"order": "spins opposed in none of the V–V pairs at 4.49 Å, none at 5.45 Å and all at 7.33 Å", "energy_meV_per_magnetic_atom": 0.0}, {"order": "parallel spins", "energy_meV_per_magnetic_atom": 0}, {"order": "spins opposed in none of the V–V pairs at 4.49 Å, all at 5.45 Å and all at 7.33 Å", "energy_meV_per_magnetic_atom": 0.1}, {"order": "spins opposed in all of the V–V pairs at 4.49 Å, all at 5.45 Å and none at 7.33 Å", "energy_meV_per_magnetic_atom": 0.1}, {"order": "the ground state's order (spins opposed in all of the V–V pairs at 4.49 Å, none at 5.45 Å and none at 7.33 Å)", "energy_meV_per_magnetic_atom": 0.1}]}, "structure": {"cell": {"a": 4.395, "b": 5.567, "c": 7.284, "alpha": 87.2, "beta": 88.56, "gamma": 89.35}, "sites": [["Na", "1a", 0, 0, 0], ["Pb", "2i", 0.3669, 0.5037, 0.7498], ["V", "1b", 0, 0, 0.5], ["F", "2i", 0.2152, 0.235, 0.3223], ["F", "2i", 0.2288, 0.0545, 0.7159], ["F", "2i", 0.252, 0.728, 0.4406], ["F", "2i", 0.274, 0.6693, 0.0453]], "relaxed_in": "r²SCAN+U (U = 1 eV on V)", "starting_structure": "a calculated one from the Alexandria database"}, "ground_state": {"method": "r²SCAN+U", "program": "dft", "energy_above_hull_meV_per_atom": 48}, "notes_on_the_results": {"notes": ["By their coarse meshes of k-points, the list's energies can be several meV off.", "The crystal's relaxation moved far from the starting structure.", "Spins are opposed in all of the V–V pairs at 4.39 Å and in none at 5.57 Å. The spins form alternating (100) layers, 4.4 Å apart.", "This is the lowest state found from 13 collinear starts. The list's distances and energies, per V, are from rougher runs with fewer k-points, on the structure relaxed from parallel spins. With the two compared states relaxed and with the full k-points, this state lies 14.8 meV per V below parallel spins. The order that is lowest in the list ends 14.8 meV per V above this one. The list leaves out further states, from +0.1 up.", "This order ends lower than in the list, after a relaxation that strains the crystal by up to 2.9% and shifts atoms by up to 0.12 Å.", "The electrons with a U may settle in several states, and this is the lowest that a search found in this cell."]}}